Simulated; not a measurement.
{"formula": "Na6NiF8", "space_group": "Fm-3m", "property": "magnetic ground state among collinear orders", "method": {"name": "r²SCAN+U (U = 2.4 eV on Ni)", "program": "dft", "known_error": "On oxides and halides with a U in our tests, it told rightly whether a magnet has a net moment or is an antiferromagnet in 158 of 184, missed measured ordered moments by 0.3 μB on average, and gave an order to 10 of 11 that really have none. Its competing phases and elements may have used any of our builds. Put on one zero, their energies agreed within 0.13 meV per atom in nine of ten, but about one magnetic run in fifty ended in another state."}, "notes": ["The moments are spins alone, and a site's is that within a sphere whose radius is about 0.4 of its atom's shortest bond.", "A label such as F2 counts that element's sites, in the structure's order.", "In our tests on five chlorides and bromides, the gap in r²SCAN with a U was up to 1.5 eV too narrow. We have tested no fluoride, whose gap may be several eV too narrow."], "caution": "Some of these results are doubtful; see the notes after them.", "structure": {"cell": {"a": 9.143}, "sites": [["Na", "24d", 0, 0.25, 0.25], ["Ni", "4a", 0, 0, 0], ["F", "8c", 0.25, 0.25, 0.25], ["F", "24e", 0.2207, 0, 0]], "relaxed_in": "r²SCAN+U (U = 2.4 eV on Ni)", "starting_structure": "a calculated one, made by putting other elements into a structure from the Materials Project or the Crystallography Open Database and relaxing it with the learned potential PET-OMat"}, "values": {"magnetic_order": "ferromagnetic", "kind_of_order_is_decided_in_this_method": false, "net_moment_μB_per_formula_unit": 2.0, "magnetisation_T": 0.12, "site_moments_μB": {"Ni": 1.74, "F2": 0.03}, "list_of_orders": [{"order": "spins opposed in 2/3 of the Ni–Ni pairs at 6.47 Å", "energy_meV_per_magnetic_atom": -0.2}, {"order": "spins opposed in half of the Ni–Ni pairs at 6.47 Å", "energy_meV_per_magnetic_atom": -0.2}, {"order": "parallel spins", "energy_meV_per_magnetic_atom": 0}, {"order": "no moments", "energy_meV_per_magnetic_atom": 3063}]}, "ground_state": {"method": "r²SCAN+U", "program": "dft", "energy_above_hull_meV_per_atom": 0}, "notes_on_the_results": {"notes": ["By their coarse meshes of k-points, the list's energies can be several meV off.", "The lowest orders that were compared lie within 1 meV per magnetic atom of each other, so in this method the crystal would order only below about 10 K, if at all, unless other pairs of spins couple more strongly.", "The magnetic order is undecided, since the lowest states are too close to rank with confidence. One of them has opposed spins and no net moment, and the values are for another.", "No state is clearly lower than this one, of those found from four collinear starts. The list's distances and energies, per Ni, are from rougher runs with fewer k-points, on the structure relaxed from parallel spins. With the full k-points, and relaxed only where that promised a gain, the best other state lies 0.2 meV per Ni lower. That is so slight that parallel spins are shown by convention. The gap depends on the order: in r²SCAN+U and on the same k-points, another state, with opposed spins and no net moment, has a gap that is 0.05 eV wider. In the list, the state at +3063 is a metal."]}}